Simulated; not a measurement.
{"material": "amorphous Si₀.₈In₀.₂O₁.₉ on 4H-SiC", "family": "amorphous insulators on GaN and silicon carbide", "design": {"channel": "4H-SiC", "host": "Si", "guest": "In", "share": 0.2, "nitrogen": 0}, "what": "one periodic stack of amorphous Si₀.₈In₀.₂O₁.₉ and 4H-SiC(0001), with two interfaces", "formula": "In8C120H24O88Si152", "method": "Quenched from the melt with the learned potential PET-MAD, and partly relaxed in r²SCAN with the channel's inner planes held. The barriers use this stack's line-up, HSE06 edges for the channel, and dielectric-dependent PBE0 edges for the vibrating glass. The channel is two mirrored halves, whose backs are capped with hydrogen and face each other across a gap.", "check_against_measurements": {"summary": "Barriers for holes were compared with 18 photoemission values from three groups, mostly of simple oxides on GaN. A change of insulator within one group's values was 0.63 eV off, against 1.03 eV for predicting no change, but among the metal oxides alone it was hardly better than predicting no change. Barriers for electrons failed the same check (1.6 eV off, no better than no change), and oxynitrides, the interface's own dipole and the other properties are unchecked.", "properties": {"barrier for holes": {"bar": "missed, with an error in a change of 0.63 eV, where 0.5 was allowed and predicting no change gives 1.03", "least_change_taken_as_resolved": "0.65 eV"}}, "failed": {"barrier for electrons": "an error in a change of 1.63 eV, against a bar of 0.50 and 1.60 for predicting no change"}}, "known_limit": "Against 12 measured cases on GaN and SiC, ten of this method's conduction edges were within about 0.8 eV, as often high as low. MgO's was about 3 eV too low, and that of an oxide of Al and Ti 1.5 eV too high. So a change in the barrier for electrons between insulators was no better than predicting none.", "caveats": ["By our own rule, a cell is partly crystallised if its cations' strongest Bragg peak is over half a perfect crystal's. Glassy ones have 0.15 to 0.4 of it, and some lie between.", "The hybrid's gaps of these glasses can miss those of real films by about 2 eV either way. Silica's is 9.9 eV against a measured 8.9 (Afanas'ev and Stesmans, 2000), and MgO's barriers on GaN are 2.3 eV for holes and 0.1 for electrons, against a measured 1.2 and 2.8 (Supardan and colleagues, 2019)."], "against_photoemission": "This very pair wasn't compared. In the check's SiO₂ on 4H-SiC, the insulator's conduction edge over the channel's valence edge is 0.13 eV above one group's measured value, and the barrier for holes is 0.88 eV above one group's measured value. This design may miss by another amount.", "quench_ps": 13.8, "partly_crystallised": false, "strongest_bragg_peak_of_the_cations": 0.17, "barriers_ev": {"electrons": 0.717, "holes": 3.237}, "r2scan_gap_at_one_k_point_ev": 2.183, "largest_force_left_ev_angstrom": 0.058, "structure_from_learned_potential": {"lattice_angstrom": [[9.228, 5.328, 0.0], [-9.228, 5.328, 0.0], [0.0, 0.0, 47.143]], "sites_fractional": [["Si", 0.9936, 0.4967, 0.5803], ["Si", 0.163, 0.835, 0.5817], ["Si", 0.9964, 0.9979, 0.5818], ["Si", 0.1587, 0.3334, 0.5819], ["Si", 0.3276, 0.6689, 0.5811], ["Si", 0.326, 0.1627, 0.5823], ["Si", 0.4948, 0.5006, 0.5807], ["Si", 0.6596, 0.827, 0.581], ["Si", 0.5019, 0.0001, 0.5817], ["Si", 0.6555, 0.329, 0.5822], ["Si", 0.8294, 0.6624, 0.581], ["Si", 0.8306, 0.169, 0.5812], ["C", 0.1606, 0.6671, 0.5684], ["C", 0.3327, 0.9996, 0.5685], ["C", 0.162, 0.1669, 0.5686], ["C", 0.3272, 0.5001, 0.5686], ["C", 0.4966, 0.8318, 0.5676], ["C", 0.4913, 0.3312, 0.5686], ["C", 0.664, 0.6641, 0.5673], ["C", 0.8283, 0.998, 0.5697], ["C", 0.6644, 0.1677, 0.568], ["C", 0.826, 0.495, 0.5682], ["C", 0.9956, 0.8315, 0.5679], ["C", 0.9961, 0.3324, 0.5666], ["Si", 0.1657, 0.6671, 0.528], ["Si", 0.3334, 0.0001, 0.5283], ["Si", 0.166, 0.167, 0.5283], ["Si", 0.3319, 0.4998, 0.5282], ["Si", 0.4994, 0.8331, 0.5278], ["Si", 0.4982, 0.3326, 0.5282], ["Si", 0.6665, 0.6663, 0.5276], ["Si", 0.8326, 0.9997, 0.5285], ["Si", 0.6665, 0.1672, 0.528], ["Si", 0.8317, 0.4987, 0.528], ["Si", 0.9993, 0.833, 0.528], ["Si", 0.9994, 0.333, 0.5274], ["C", 0.1667, 0.5, 0.5147], ["C", 0.3333, 0.8333, 0.5147], ["C", 0.1667, 1.0, 0.5147], ["C", 0.3333, 0.3333, 0.5147], ["C", 0.5, 0.6667, 0.5147], ["C", 0.5, 0.1667, 0.5147], ["C", 0.6667, 0.5, 0.5147], ["C", 0.8333, 0.8333, 0.5147], ["C", 0.6667, 1.0, 0.5147], ["C", 0.8333, 0.3333, 0.5147], ["C", 0.0, 0.6667, 0.5147], ["C", 0.0, 0.1667, 0.5147], ["Si", 0.1667, 0.5, 0.4745], ["Si", 0.3333, 0.8333, 0.4745], ["Si", 0.1667, 1.0, 0.4745], ["Si", 0.3333, 0.3333, 0.4745], ["Si", 0.5, 0.6667, 0.4745], ["Si", 0.5, 0.1667, 0.4745], ["Si", 0.6667, 0.5, 0.4745], ["Si", 0.8333, 0.8333, 0.4745], ["Si", 0.6667, 1.0, 0.4745], ["Si", 0.8333, 0.3333, 0.4745], ["Si", 0.0, 0.6667, 0.4745], ["Si", 0.0, 0.1667, 0.4745], ["C", 0.1667, 0.6667, 0.4611], ["C", 0.3333, 0.0, 0.4611], ["C", 0.1667, 0.1667, 0.4611], ["C", 0.3333, 0.5, 0.4611], ["C", 0.5, 0.8333, 0.4611], ["C", 0.5, 0.3333, 0.4611], ["C", 0.6667, 0.6667, 0.4611], ["C", 0.8333, 0.0, 0.4611], ["C", 0.6667, 0.1667, 0.4611], ["C", 0.8333, 0.5, 0.4611], ["C", 0.0, 0.8333, 0.4611], ["C", 0.0, 0.3333, 0.4611], ["Si", 0.1667, 0.6667, 0.4211], ["Si", 0.3333, 0.0, 0.4211], ["Si", 0.1667, 0.1667, 0.4211], ["Si", 0.3333, 0.5, 0.4211], ["Si", 0.5, 0.8333, 0.4211], ["Si", 0.5, 0.3333, 0.4211], ["Si", 0.6667, 0.6667, 0.4211], ["Si", 0.8333, 0.0, 0.4211], ["Si", 0.6667, 0.1667, 0.4211], ["Si", 0.8333, 0.5, 0.4211], ["Si", 0.0, 0.8333, 0.4211], ["Si", 0.0, 0.3333, 0.4211], ["C", 1.0, 0.5, 0.4078], ["C", 0.1667, 0.8333, 0.4078], ["C", 0.0, 0.0, 0.4078], ["C", 0.1667, 0.3333, 0.4078], ["C", 0.3333, 0.6667, 0.4078], ["C", 0.3333, 0.1667, 0.4078], ["C", 0.5, 0.5, 0.4078], ["C", 0.6667, 0.8333, 0.4078], ["C", 0.5, 1.0, 0.4078], ["C", 0.6667, 0.3333, 0.4078], ["C", 0.8333, 0.6667, 0.4078], ["C", 0.8333, 0.1667, 0.4078], ["Si", 1.0, 0.5, 0.3677], ["Si", 0.1667, 0.8333, 0.3677], ["Si", 0.0, 0.0, 0.3677], ["Si", 0.1667, 0.3333, 0.3677], ["Si", 0.3333, 0.6667, 0.3677], ["Si", 0.3333, 0.1667, 0.3677], ["Si", 0.5, 0.5, 0.3677], ["Si", 0.6667, 0.8333, 0.3677], ["Si", 0.5, 1.0, 0.3677], ["Si", 0.6667, 0.3333, 0.3677], ["Si", 0.8333, 0.6667, 0.3677], ["Si", 0.8333, 0.1667, 0.3677], ["C", 0.1667, 0.6667, 0.3543], ["C", 0.3333, 0.0, 0.3543], ["C", 0.1667, 0.1667, 0.3543], ["C", 0.3333, 0.5, 0.3543], ["C", 0.5, 0.8333, 0.3543], ["C", 0.5, 0.3333, 0.3543], ["C", 0.6667, 0.6667, 0.3543], ["C", 0.8333, 0.0, 0.3543], ["C", 0.6667, 0.1667, 0.3543], ["C", 0.8333, 0.5, 0.3543], ["C", 0.0, 0.8333, 0.3543], ["C", 0.0, 0.3333, 0.3543], ["H", 0.1667, 0.6667, 0.3316], ["H", 0.3333, 0.0, 0.3316], ["H", 0.1667, 0.1667, 0.3316], ["H", 0.3333, 0.5, 0.3316], ["H", 0.5, 0.8333, 0.3316], ["H", 0.5, 0.3333, 0.3316], ["H", 0.6667, 0.6667, 0.3316], ["H", 0.8333, 0.0, 0.3316], ["H", 0.6667, 0.1667, 0.3316], ["H", 0.8333, 0.5, 0.3316], ["H", 0.0, 0.8333, 0.3316], ["H", 0.0, 0.3333, 0.3316], ["Si", 0.0001, 0.5023, 0.9998], ["Si", 0.1728, 0.8375, 0.0026], ["Si", 0.005, 0.0072, 0.0012], ["Si", 0.1714, 0.3458, 0.9976], ["Si", 0.3393, 0.675, 0.9992], ["Si", 0.3324, 0.1676, 0.0031], ["Si", 0.502, 0.491, 0.996], ["Si", 0.6733, 0.8448, 0.998], ["Si", 0.503, 0.0051, 0.0017], ["Si", 0.6707, 0.337, 0.0009], ["Si", 0.848, 0.6802, 0.9976], ["Si", 0.8371, 0.1732, 0.001], ["C", 0.1688, 0.6665, 0.0135], ["C", 0.3366, 0.0037, 0.0155], ["C", 0.1681, 0.1764, 0.0134], ["C", 0.3419, 0.5063, 0.0108], ["C", 0.5052, 0.8379, 0.0135], ["C", 0.5035, 0.3346, 0.0137], ["C", 0.6702, 0.6691, 0.0085], ["C", 0.837, 0.0057, 0.0136], ["C", 0.6695, 0.1705, 0.0142], ["C", 0.8366, 0.5079, 0.0129], ["C", 0.0065, 0.8406, 0.0142], ["C", 0.0049, 0.3391, 0.0134], ["Si", 0.1667, 0.6658, 0.0535], ["Si", 0.3339, 0.0005, 0.0545], ["Si", 0.1662, 0.1689, 0.0535], ["Si", 0.3353, 0.5011, 0.0523], ["Si", 0.5011, 0.8337, 0.0533], ["Si", 0.5011, 0.3343, 0.0536], ["Si", 0.6668, 0.6666, 0.0516], ["Si", 0.8335, 0.0009, 0.0534], ["Si", 0.6669, 0.1672, 0.0539], ["Si", 0.8341, 0.5021, 0.0531], ["Si", 0.0006, 0.834, 0.0538], ["Si", 0.0015, 0.3344, 0.0533], ["C", 0.1667, 0.5, 0.0666], ["C", 0.3333, 0.8333, 0.0666], ["C", 0.1667, 1.0, 0.0666], ["C", 0.3333, 0.3333, 0.0666], ["C", 0.5, 0.6667, 0.0666], ["C", 0.5, 0.1667, 0.0666], ["C", 0.6667, 0.5, 0.0666], ["C", 0.8333, 0.8333, 0.0666], ["C", 0.6667, 1.0, 0.0666], ["C", 0.8333, 0.3333, 0.0666], ["C", 0.0, 0.6667, 0.0666], ["C", 0.0, 0.1667, 0.0666], ["Si", 0.1667, 0.5, 0.1068], ["Si", 0.3333, 0.8333, 0.1068], ["Si", 0.1667, 1.0, 0.1068], ["Si", 0.3333, 0.3333, 0.1068], ["Si", 0.5, 0.6667, 0.1068], ["Si", 0.5, 0.1667, 0.1068], ["Si", 0.6667, 0.5, 0.1068], ["Si", 0.8333, 0.8333, 0.1068], ["Si", 0.6667, 1.0, 0.1068], ["Si", 0.8333, 0.3333, 0.1068], ["Si", 0.0, 0.6667, 0.1068], ["Si", 0.0, 0.1667, 0.1068], ["C", 0.1667, 0.6667, 0.1202], ["C", 0.3333, 0.0, 0.1202], ["C", 0.1667, 0.1667, 0.1202], ["C", 0.3333, 0.5, 0.1202], ["C", 0.5, 0.8333, 0.1202], ["C", 0.5, 0.3333, 0.1202], ["C", 0.6667, 0.6667, 0.1202], ["C", 0.8333, 0.0, 0.1202], ["C", 0.6667, 0.1667, 0.1202], ["C", 0.8333, 0.5, 0.1202], ["C", 0.0, 0.8333, 0.1202], ["C", 0.0, 0.3333, 0.1202], ["Si", 0.1667, 0.6667, 0.1602], ["Si", 0.3333, 0.0, 0.1602], ["Si", 0.1667, 0.1667, 0.1602], ["Si", 0.3333, 0.5, 0.1602], ["Si", 0.5, 0.8333, 0.1602], ["Si", 0.5, 0.3333, 0.1602], ["Si", 0.6667, 0.6667, 0.1602], ["Si", 0.8333, 0.0, 0.1602], ["Si", 0.6667, 0.1667, 0.1602], ["Si", 0.8333, 0.5, 0.1602], ["Si", 0.0, 0.8333, 0.1602], ["Si", 0.0, 0.3333, 0.1602], ["C", 1.0, 0.5, 0.1735], ["C", 0.1667, 0.8333, 0.1735], ["C", 0.0, 0.0, 0.1735], ["C", 0.1667, 0.3333, 0.1735], ["C", 0.3333, 0.6667, 0.1735], ["C", 0.3333, 0.1667, 0.1735], ["C", 0.5, 0.5, 0.1735], ["C", 0.6667, 0.8333, 0.1735], ["C", 0.5, 1.0, 0.1735], ["C", 0.6667, 0.3333, 0.1735], ["C", 0.8333, 0.6667, 0.1735], ["C", 0.8333, 0.1667, 0.1735], ["Si", 1.0, 0.5, 0.2136], ["Si", 0.1667, 0.8333, 0.2136], ["Si", 0.0, 0.0, 0.2136], ["Si", 0.1667, 0.3333, 0.2136], ["Si", 0.3333, 0.6667, 0.2136], ["Si", 0.3333, 0.1667, 0.2136], ["Si", 0.5, 0.5, 0.2136], ["Si", 0.6667, 0.8333, 0.2136], ["Si", 0.5, 1.0, 0.2136], ["Si", 0.6667, 0.3333, 0.2136], ["Si", 0.8333, 0.6667, 0.2136], ["Si", 0.8333, 0.1667, 0.2136], ["C", 0.1667, 0.6667, 0.227], ["C", 0.3333, 0.0, 0.227], ["C", 0.1667, 0.1667, 0.227], ["C", 0.3333, 0.5, 0.227], ["C", 0.5, 0.8333, 0.227], ["C", 0.5, 0.3333, 0.227], ["C", 0.6667, 0.6667, 0.227], ["C", 0.8333, 0.0, 0.227], ["C", 0.6667, 0.1667, 0.227], ["C", 0.8333, 0.5, 0.227], ["C", 0.0, 0.8333, 0.227], ["C", 0.0, 0.3333, 0.227], ["H", 0.1667, 0.6667, 0.2497], ["H", 0.3333, 0.0, 0.2497], ["H", 0.1667, 0.1667, 0.2497], ["H", 0.3333, 0.5, 0.2497], ["H", 0.5, 0.8333, 0.2497], ["H", 0.5, 0.3333, 0.2497], ["H", 0.6667, 0.6667, 0.2497], ["H", 0.8333, 0.0, 0.2497], ["H", 0.6667, 0.1667, 0.2497], ["H", 0.8333, 0.5, 0.2497], ["H", 0.0, 0.8333, 0.2497], ["H", 0.0, 0.3333, 0.2497], ["Si", 0.0927, 0.7019, 0.7233], ["O", 0.3878, 0.0452, 0.7312], ["Si", 0.969, 0.8711, 0.9444], ["O", 0.295, 0.1297, 0.8306], ["O", 0.4393, 0.6424, 0.6583], ["O", 0.5841, 0.4293, 0.7281], ["Si", 0.6338, 0.593, 0.7402], ["Si", 0.6864, 0.8738, 0.8234], ["O", 0.656, 0.2171, 0.8127], ["O", 0.4128, 0.1649, 0.9224], ["O", 0.8344, 0.1968, 0.9668], ["O", 0.5914, 0.6645, 0.7141], ["O", 0.3045, 0.3336, 0.7253], ["O", 0.8804, 0.2398, 0.8691], ["O", 0.2498, 0.0113, 0.8793], ["Si", 0.8861, 0.2275, 0.9026], ["O", 0.3985, 0.2958, 0.7843], ["O", 0.5771, 0.6041, 0.7709], ["Si", 0.8064, 0.616, 0.6491], ["O", 0.8564, 0.9846, 0.8159], ["O", 0.1152, 0.9343, 0.9258], ["Si", 0.007, 0.8724, 0.6846], ["O", 0.0008, 0.5497, 0.706], ["O", 0.7949, 0.0632, 0.9157], ["O", 0.3171, 0.5524, 0.9129], ["O", 0.4048, 0.9032, 0.8285], ["O", 0.9724, 0.3464, 0.6629], ["Si", 0.597, 0.3107, 0.6504], ["Si", 0.2504, 0.1929, 0.8021], ["Si", 0.3919, 0.2766, 0.9437], ["O", 0.0304, 0.6242, 0.8227], ["In", 0.9833, 0.205, 0.8366], ["O", 0.2308, 0.4906, 0.7603], ["O", 0.6229, 0.3154, 0.6159], ["Si", 0.8281, 0.3348, 0.9526], ["Si", 0.7883, 0.2978, 0.7918], ["O", 0.3246, 0.6824, 0.6154], ["O", 0.0152, 0.9947, 0.6164], ["Si", 0.4596, 0.676, 0.8956], ["O", 0.8107, 0.6394, 0.8512], ["O", 0.659, 0.9576, 0.6605], ["O", 0.3006, 0.1379, 0.617], ["O", 0.8138, 0.9791, 0.75], ["In", 0.708, 0.9277, 0.701], ["Si", 0.8546, 0.1465, 0.742], ["O", 0.848, 0.1925, 0.6159], ["O", 0.8011, 0.4536, 0.7812], ["O", 0.59, 0.8724, 0.7968], ["O", 0.568, 0.7965, 0.9177], ["O", 0.5429, 0.9051, 0.7275], ["O", 0.9727, 0.4802, 0.9651], ["O", 0.4091, 0.7653, 0.8747], ["O", 0.9478, 0.3393, 0.8059], ["O", 0.1611, 0.8548, 0.6164], ["In", 0.4167, 0.2331, 0.7428], ["O", 0.1422, 0.0603, 0.7827], ["O", 0.8109, 0.6685, 0.7455], ["O", 0.5561, 0.6144, 0.8795], ["O", 0.3857, 0.8697, 0.659], ["Si", 0.5475, 0.0037, 0.65], ["O", 0.1444, 0.9908, 0.6646], ["O", 0.3185, 0.1617, 0.9692], ["In", 0.9275, 0.9374, 0.7775], ["O", 0.8401, 0.8492, 0.9234], ["Si", 0.2788, 0.0049, 0.9125], ["Si", 0.1598, 0.0304, 0.8543], ["O", 0.6332, 0.7019, 0.8279], ["O", 0.9891, 0.4795, 0.6149], ["O", 0.1997, 0.3089, 0.8122], ["Si", 0.4935, 0.9226, 0.8585], ["O", 0.8929, 0.7181, 0.9635], ["O", 0.5201, 0.0728, 0.8716], ["O", 0.5271, 0.0055, 0.6154], ["O", 0.5748, 0.1584, 0.6617], ["O", 0.057, 0.8752, 0.8397], ["O", 0.6924, 0.8828, 0.9643], ["O", 0.4841, 0.9911, 0.9672], ["O", 0.6743, 0.6473, 0.6577], ["O", 0.4866, 0.4366, 0.9617], ["O", 0.8165, 0.1516, 0.7102], ["O", 0.8264, 0.6487, 0.6153], ["O", 0.1812, 0.3789, 0.9632], ["Si", 0.8783, 0.6174, 0.7704], ["O", 0.8969, 0.7329, 0.7961], ["Si", 0.9508, 0.7122, 0.8298], ["O", 0.1329, 0.3377, 0.6168], ["O", 0.0793, 0.117, 0.8611], ["Si", 0.1779, 0.3705, 0.7345], ["In", 0.1126, 0.5459, 0.7919], ["O", 0.8926, 0.9176, 0.692], ["Si", 0.2094, 0.3958, 0.9283], ["O", 0.329, 0.8862, 0.9208], ["In", 0.4726, 0.4745, 0.6913], ["Si", 0.1572, 0.9952, 0.6306], ["Si", 0.0688, 0.4789, 0.6845], ["Si", 0.5653, 0.6599, 0.6356], ["O", 0.0316, 0.2396, 0.7476], ["O", 0.2616, 0.7588, 0.7237], ["O", 0.0386, 0.6543, 0.7581], ["O", 0.0539, 0.3138, 0.9136], ["Si", 0.3287, 0.7062, 0.6494], ["O", 0.341, 0.706, 0.9646], ["O", 0.2902, 0.3047, 0.9227], ["O", 0.0655, 0.8309, 0.7135], ["O", 0.4967, 0.517, 0.6153], ["O", 0.6426, 0.801, 0.6154], ["O", 0.1764, 0.6078, 0.6638], ["Si", 0.4219, 0.8282, 0.8], ["In", 0.3873, 0.4992, 0.7906], ["Si", 0.3402, 0.852, 0.9536], ["O", 0.8175, 0.3179, 0.919], ["O", 0.3276, 0.6504, 0.8062], ["Si", 0.7262, 0.9048, 0.93], ["O", 0.163, 0.4336, 0.7043], ["O", 0.775, 0.2057, 0.7638], ["Si", 0.9866, 0.3373, 0.6291], ["O", 0.753, 0.4527, 0.6594], ["O", 0.0023, 0.0013, 0.9668], ["O", 0.3663, 0.8709, 0.7723], ["O", 0.4684, 0.3322, 0.6634], ["O", 0.9489, 0.7252, 0.6655], ["In", 0.5282, 0.2234, 0.8437], ["O", 0.544, 0.4229, 0.8429], ["Si", 0.4029, 0.904, 0.7375], ["O", 0.6519, 0.9386, 0.8512], ["O", 0.1953, 0.8403, 0.9685], ["O", 0.6853, 0.3348, 0.966], ["Si", 0.6363, 0.5905, 0.8518]]}, "structure_after_r2scan": {"lattice_angstrom": [[9.228, 5.328, 0.0], [-9.228, 5.328, 0.0], [0.0, 0.0, 47.143]], "sites_fractional": [["Si", 0.994, 0.4953, 0.5803], ["Si", 0.1634, 0.8334, 0.5815], ["Si", 0.9969, 0.9964, 0.5818], ["Si", 0.1591, 0.3315, 0.5817], ["Si", 0.3279, 0.6668, 0.5812], ["Si", 0.3263, 0.1611, 0.5821], ["Si", 0.4954, 0.4989, 0.5805], ["Si", 0.6602, 0.8254, 0.5809], ["Si", 0.5019, 0.9982, 0.5816], ["Si", 0.656, 0.3271, 0.5818], ["Si", 0.83, 0.6609, 0.5807], ["Si", 0.8303, 0.167, 0.581], ["C", 0.1611, 0.6655, 0.5686], ["C", 0.3332, 0.9982, 0.5685], ["C", 0.1623, 0.1655, 0.5686], ["C", 0.3277, 0.4986, 0.5687], ["C", 0.4967, 0.8301, 0.5678], ["C", 0.4919, 0.3299, 0.5686], ["C", 0.6646, 0.6629, 0.5673], ["C", 0.8287, 0.9966, 0.5698], ["C", 0.6641, 0.1658, 0.568], ["C", 0.8266, 0.4937, 0.5682], ["C", 0.9957, 0.8301, 0.5678], ["C", 0.9962, 0.331, 0.5666], ["Si", 0.1657, 0.6668, 0.5281], ["Si", 0.3337, 0.9998, 0.5283], ["Si", 0.166, 0.1668, 0.5283], ["Si", 0.332, 0.4995, 0.5282], ["Si", 0.4993, 0.8327, 0.5279], ["Si", 0.4981, 0.3323, 0.5282], ["Si", 0.6666, 0.666, 0.5277], ["Si", 0.8327, 0.9993, 0.5285], ["Si", 0.6665, 0.1669, 0.528], ["Si", 0.8318, 0.4983, 0.528], ["Si", 0.9992, 0.8327, 0.528], ["Si", 0.9994, 0.3328, 0.5274], ["C", 0.1667, 0.5, 0.5147], ["C", 0.3333, 0.8333, 0.5147], ["C", 0.1667, 1.0, 0.5147], ["C", 0.3333, 0.3333, 0.5147], ["C", 0.5, 0.6667, 0.5147], ["C", 0.5, 0.1667, 0.5147], ["C", 0.6667, 0.5, 0.5147], ["C", 0.8333, 0.8333, 0.5147], ["C", 0.6667, 1.0, 0.5147], ["C", 0.8333, 0.3333, 0.5147], ["C", 0.0, 0.6667, 0.5147], ["C", 0.0, 0.1667, 0.5147], ["Si", 0.1667, 0.5, 0.4745], ["Si", 0.3333, 0.8333, 0.4745], ["Si", 0.1667, 1.0, 0.4745], ["Si", 0.3333, 0.3333, 0.4745], ["Si", 0.5, 0.6667, 0.4745], ["Si", 0.5, 0.1667, 0.4745], ["Si", 0.6667, 0.5, 0.4745], ["Si", 0.8333, 0.8333, 0.4745], ["Si", 0.6667, 1.0, 0.4745], ["Si", 0.8333, 0.3333, 0.4745], ["Si", 0.0, 0.6667, 0.4745], ["Si", 0.0, 0.1667, 0.4745], ["C", 0.1667, 0.6667, 0.4611], ["C", 0.3333, 0.0, 0.4611], ["C", 0.1667, 0.1667, 0.4611], ["C", 0.3333, 0.5, 0.4611], ["C", 0.5, 0.8333, 0.4611], ["C", 0.5, 0.3333, 0.4611], ["C", 0.6667, 0.6667, 0.4611], ["C", 0.8333, 0.0, 0.4611], ["C", 0.6667, 0.1667, 0.4611], ["C", 0.8333, 0.5, 0.4611], ["C", 0.0, 0.8333, 0.4611], ["C", 0.0, 0.3333, 0.4611], ["Si", 0.1667, 0.6667, 0.4211], ["Si", 0.3333, 0.0, 0.4211], ["Si", 0.1667, 0.1667, 0.4211], ["Si", 0.3333, 0.5, 0.4211], ["Si", 0.5, 0.8333, 0.4211], ["Si", 0.5, 0.3333, 0.4211], ["Si", 0.6667, 0.6667, 0.4211], ["Si", 0.8333, 0.0, 0.4211], ["Si", 0.6667, 0.1667, 0.4211], ["Si", 0.8333, 0.5, 0.4211], ["Si", 0.0, 0.8333, 0.4211], ["Si", 0.0, 0.3333, 0.4211], ["C", 1.0, 0.5, 0.4078], ["C", 0.1667, 0.8333, 0.4078], ["C", 0.0, 0.0, 0.4078], ["C", 0.1667, 0.3333, 0.4078], ["C", 0.3333, 0.6667, 0.4078], ["C", 0.3333, 0.1667, 0.4078], ["C", 0.5, 0.5, 0.4078], ["C", 0.6667, 0.8333, 0.4078], ["C", 0.5, 1.0, 0.4078], ["C", 0.6667, 0.3333, 0.4078], ["C", 0.8333, 0.6667, 0.4078], ["C", 0.8333, 0.1667, 0.4078], ["Si", 1.0, 0.5, 0.3677], ["Si", 0.1667, 0.8333, 0.3677], ["Si", 0.0, 0.0, 0.3677], ["Si", 0.1667, 0.3333, 0.3677], ["Si", 0.3333, 0.6667, 0.3677], ["Si", 0.3333, 0.1667, 0.3677], ["Si", 0.5, 0.5, 0.3677], ["Si", 0.6667, 0.8333, 0.3677], ["Si", 0.5, 1.0, 0.3677], ["Si", 0.6667, 0.3333, 0.3677], ["Si", 0.8333, 0.6667, 0.3677], ["Si", 0.8333, 0.1667, 0.3677], ["C", 0.1667, 0.6667, 0.3543], ["C", 0.3333, 0.0, 0.3543], ["C", 0.1667, 0.1667, 0.3543], ["C", 0.3333, 0.5, 0.3543], ["C", 0.5, 0.8333, 0.3543], ["C", 0.5, 0.3333, 0.3543], ["C", 0.6667, 0.6667, 0.3543], ["C", 0.8333, 0.0, 0.3543], ["C", 0.6667, 0.1667, 0.3543], ["C", 0.8333, 0.5, 0.3543], ["C", 0.0, 0.8333, 0.3543], ["C", 0.0, 0.3333, 0.3543], ["H", 0.1667, 0.6667, 0.3316], ["H", 0.3333, 0.0, 0.3316], ["H", 0.1667, 0.1667, 0.3316], ["H", 0.3333, 0.5, 0.3316], ["H", 0.5, 0.8333, 0.3316], ["H", 0.5, 0.3333, 0.3316], ["H", 0.6667, 0.6667, 0.3316], ["H", 0.8333, 0.0, 0.3316], ["H", 0.6667, 0.1667, 0.3316], ["H", 0.8333, 0.5, 0.3316], ["H", 0.0, 0.8333, 0.3316], ["H", 0.0, 0.3333, 0.3316], ["Si", 0.9995, 0.4996, 0.9997], ["Si", 0.1726, 0.8353, 0.0025], ["Si", 0.0049, 0.0044, 0.0011], ["Si", 0.1706, 0.3421, 0.9979], ["Si", 0.3387, 0.672, 0.9993], ["Si", 0.3322, 0.1648, 0.0031], ["Si", 0.5015, 0.4885, 0.9959], ["Si", 0.6728, 0.8415, 0.998], ["Si", 0.5027, 0.0026, 0.0017], ["Si", 0.6705, 0.3345, 0.0007], ["Si", 0.8478, 0.6775, 0.9976], ["Si", 0.8366, 0.1704, 0.001], ["C", 0.1681, 0.6642, 0.0133], ["C", 0.3365, 0.0016, 0.0154], ["C", 0.168, 0.1737, 0.0134], ["C", 0.3413, 0.5039, 0.0107], ["C", 0.5053, 0.8355, 0.0134], ["C", 0.5034, 0.3322, 0.0136], ["C", 0.67, 0.6668, 0.0083], ["C", 0.8369, 0.0032, 0.0133], ["C", 0.6693, 0.1683, 0.0141], ["C", 0.8363, 0.5058, 0.0127], ["C", 0.0064, 0.8384, 0.0142], ["C", 0.0045, 0.3366, 0.0133], ["Si", 0.1663, 0.6652, 0.0534], ["Si", 0.3338, 0.0002, 0.0544], ["Si", 0.166, 0.1683, 0.0534], ["Si", 0.3352, 0.5008, 0.0523], ["Si", 0.5012, 0.8333, 0.0533], ["Si", 0.5011, 0.3337, 0.0535], ["Si", 0.6666, 0.6659, 0.0517], ["Si", 0.8336, 0.0006, 0.0533], ["Si", 0.6666, 0.1666, 0.0538], ["Si", 0.834, 0.5017, 0.053], ["Si", 0.0008, 0.8337, 0.0537], ["Si", 0.0014, 0.3339, 0.0532], ["C", 0.1667, 0.5, 0.0666], ["C", 0.3333, 0.8333, 0.0666], ["C", 0.1667, 1.0, 0.0666], ["C", 0.3333, 0.3333, 0.0666], ["C", 0.5, 0.6667, 0.0666], ["C", 0.5, 0.1667, 0.0666], ["C", 0.6667, 0.5, 0.0666], ["C", 0.8333, 0.8333, 0.0666], ["C", 0.6667, 1.0, 0.0666], ["C", 0.8333, 0.3333, 0.0666], ["C", 0.0, 0.6667, 0.0666], ["C", 0.0, 0.1667, 0.0666], ["Si", 0.1667, 0.5, 0.1068], ["Si", 0.3333, 0.8333, 0.1068], ["Si", 0.1667, 1.0, 0.1068], ["Si", 0.3333, 0.3333, 0.1068], ["Si", 0.5, 0.6667, 0.1068], ["Si", 0.5, 0.1667, 0.1068], ["Si", 0.6667, 0.5, 0.1068], ["Si", 0.8333, 0.8333, 0.1068], ["Si", 0.6667, 1.0, 0.1068], ["Si", 0.8333, 0.3333, 0.1068], ["Si", 0.0, 0.6667, 0.1068], ["Si", 0.0, 0.1667, 0.1068], ["C", 0.1667, 0.6667, 0.1202], ["C", 0.3333, 0.0, 0.1202], ["C", 0.1667, 0.1667, 0.1202], ["C", 0.3333, 0.5, 0.1202], ["C", 0.5, 0.8333, 0.1202], ["C", 0.5, 0.3333, 0.1202], ["C", 0.6667, 0.6667, 0.1202], ["C", 0.8333, 0.0, 0.1202], ["C", 0.6667, 0.1667, 0.1202], ["C", 0.8333, 0.5, 0.1202], ["C", 0.0, 0.8333, 0.1202], ["C", 0.0, 0.3333, 0.1202], ["Si", 0.1667, 0.6667, 0.1602], ["Si", 0.3333, 0.0, 0.1602], ["Si", 0.1667, 0.1667, 0.1602], ["Si", 0.3333, 0.5, 0.1602], ["Si", 0.5, 0.8333, 0.1602], ["Si", 0.5, 0.3333, 0.1602], ["Si", 0.6667, 0.6667, 0.1602], ["Si", 0.8333, 0.0, 0.1602], ["Si", 0.6667, 0.1667, 0.1602], ["Si", 0.8333, 0.5, 0.1602], ["Si", 0.0, 0.8333, 0.1602], ["Si", 0.0, 0.3333, 0.1602], ["C", 1.0, 0.5, 0.1735], ["C", 0.1667, 0.8333, 0.1735], ["C", 0.0, 0.0, 0.1735], ["C", 0.1667, 0.3333, 0.1735], ["C", 0.3333, 0.6667, 0.1735], ["C", 0.3333, 0.1667, 0.1735], ["C", 0.5, 0.5, 0.1735], ["C", 0.6667, 0.8333, 0.1735], ["C", 0.5, 1.0, 0.1735], ["C", 0.6667, 0.3333, 0.1735], ["C", 0.8333, 0.6667, 0.1735], ["C", 0.8333, 0.1667, 0.1735], ["Si", 1.0, 0.5, 0.2136], ["Si", 0.1667, 0.8333, 0.2136], ["Si", 0.0, 0.0, 0.2136], ["Si", 0.1667, 0.3333, 0.2136], ["Si", 0.3333, 0.6667, 0.2136], ["Si", 0.3333, 0.1667, 0.2136], ["Si", 0.5, 0.5, 0.2136], ["Si", 0.6667, 0.8333, 0.2136], ["Si", 0.5, 1.0, 0.2136], ["Si", 0.6667, 0.3333, 0.2136], ["Si", 0.8333, 0.6667, 0.2136], ["Si", 0.8333, 0.1667, 0.2136], ["C", 0.1667, 0.6667, 0.227], ["C", 0.3333, 0.0, 0.227], ["C", 0.1667, 0.1667, 0.227], ["C", 0.3333, 0.5, 0.227], ["C", 0.5, 0.8333, 0.227], ["C", 0.5, 0.3333, 0.227], ["C", 0.6667, 0.6667, 0.227], ["C", 0.8333, 0.0, 0.227], ["C", 0.6667, 0.1667, 0.227], ["C", 0.8333, 0.5, 0.227], ["C", 0.0, 0.8333, 0.227], ["C", 0.0, 0.3333, 0.227], ["H", 0.1667, 0.6667, 0.2497], ["H", 0.3333, 0.0, 0.2497], ["H", 0.1667, 0.1667, 0.2497], ["H", 0.3333, 0.5, 0.2497], ["H", 0.5, 0.8333, 0.2497], ["H", 0.5, 0.3333, 0.2497], ["H", 0.6667, 0.6667, 0.2497], ["H", 0.8333, 0.0, 0.2497], ["H", 0.6667, 0.1667, 0.2497], ["H", 0.8333, 0.5, 0.2497], ["H", 0.0, 0.8333, 0.2497], ["H", 0.0, 0.3333, 0.2497], ["Si", 0.095, 0.6926, 0.7235], ["O", 0.3927, 0.0341, 0.7322], ["Si", 0.9722, 0.8673, 0.9445], ["O", 0.2979, 0.1122, 0.8301], ["O", 0.444, 0.6385, 0.6583], ["O", 0.5914, 0.4205, 0.7275], ["Si", 0.6381, 0.5819, 0.7404], ["Si", 0.6887, 0.8541, 0.8236], ["O", 0.6548, 0.2017, 0.8121], ["O", 0.4176, 0.1614, 0.9226], ["O", 0.8336, 0.1925, 0.9667], ["O", 0.6006, 0.6572, 0.7143], ["O", 0.3103, 0.326, 0.7251], ["O", 0.8812, 0.2271, 0.8691], ["O", 0.2605, 0.0069, 0.8794], ["Si", 0.8858, 0.2187, 0.9028], ["O", 0.3991, 0.2787, 0.7838], ["O", 0.5743, 0.5858, 0.7706], ["Si", 0.8096, 0.6112, 0.6487], ["O", 0.8587, 0.9646, 0.8161], ["O", 0.1175, 0.931, 0.9252], ["Si", 0.0113, 0.865, 0.6845], ["O", 0.0016, 0.541, 0.7062], ["O", 0.7923, 0.0549, 0.9158], ["O", 0.3187, 0.541, 0.9132], ["O", 0.4103, 0.8887, 0.8285], ["O", 0.9737, 0.3409, 0.6627], ["Si", 0.6004, 0.3054, 0.65], ["Si", 0.2521, 0.1748, 0.8018], ["Si", 0.3931, 0.2714, 0.944], ["O", 0.0324, 0.6058, 0.8236], ["In", 0.9826, 0.1862, 0.837], ["O", 0.2295, 0.4738, 0.7608], ["O", 0.6239, 0.3111, 0.6156], ["Si", 0.8281, 0.3304, 0.9525], ["Si", 0.7908, 0.2812, 0.792], ["O", 0.3239, 0.6761, 0.6157], ["O", 0.0164, 0.9928, 0.6164], ["Si", 0.4613, 0.6612, 0.8958], ["O", 0.8136, 0.6244, 0.8521], ["O", 0.6608, 0.9522, 0.6603], ["O", 0.3012, 0.1357, 0.617], ["O", 0.8154, 0.9621, 0.7501], ["In", 0.7102, 0.9167, 0.7004], ["Si", 0.8593, 0.13, 0.7423], ["O", 0.8475, 0.1902, 0.6158], ["O", 0.8073, 0.4383, 0.781], ["O", 0.5932, 0.8536, 0.7969], ["O", 0.5723, 0.7855, 0.9167], ["O", 0.5442, 0.8911, 0.7269], ["O", 0.9719, 0.4759, 0.9649], ["O", 0.4093, 0.7473, 0.8743], ["O", 0.9486, 0.3219, 0.8068], ["O", 0.162, 0.8527, 0.6162], ["In", 0.4235, 0.2252, 0.742], ["O", 0.1423, 0.0409, 0.7829], ["O", 0.8144, 0.6587, 0.747], ["O", 0.5551, 0.5963, 0.8796], ["O", 0.3876, 0.8635, 0.6591], ["Si", 0.5489, 0.9979, 0.6497], ["O", 0.1465, 0.9849, 0.6645], ["O", 0.3178, 0.1563, 0.9691], ["In", 0.9282, 0.9178, 0.7774], ["O", 0.8435, 0.8448, 0.9232], ["Si", 0.2831, 0.0006, 0.913], ["Si", 0.1649, 0.0159, 0.8543], ["O", 0.635, 0.682, 0.828], ["O", 0.9895, 0.4765, 0.615], ["O", 0.2021, 0.2911, 0.8122], ["Si", 0.497, 0.9053, 0.8586], ["O", 0.8951, 0.7147, 0.9635], ["O", 0.5267, 0.056, 0.8719], ["O", 0.5269, 0.0008, 0.6153], ["O", 0.578, 0.1533, 0.6614], ["O", 0.0628, 0.8576, 0.841], ["O", 0.6905, 0.8756, 0.964], ["O", 0.4836, 0.9875, 0.9671], ["O", 0.6768, 0.6415, 0.6577], ["O", 0.4861, 0.4318, 0.9614], ["O", 0.8201, 0.1387, 0.7107], ["O", 0.8285, 0.6473, 0.6152], ["O", 0.1798, 0.3717, 0.9633], ["Si", 0.8827, 0.6034, 0.7712], ["O", 0.9009, 0.7157, 0.7974], ["Si", 0.9543, 0.6953, 0.8309], ["O", 0.133, 0.3343, 0.6166], ["O", 0.0818, 0.1006, 0.8606], ["Si", 0.1796, 0.356, 0.7346], ["In", 0.1144, 0.5288, 0.7927], ["O", 0.8961, 0.9089, 0.6922], ["Si", 0.2082, 0.3855, 0.9287], ["O", 0.331, 0.8801, 0.9208], ["In", 0.4796, 0.4713, 0.6906], ["Si", 0.1583, 0.9927, 0.6304], ["Si", 0.0696, 0.4694, 0.6849], ["Si", 0.5692, 0.6564, 0.6353], ["O", 0.0366, 0.2198, 0.7474], ["O", 0.2637, 0.7483, 0.7236], ["O", 0.0425, 0.6438, 0.7582], ["O", 0.0544, 0.3046, 0.9133], ["Si", 0.3312, 0.6997, 0.6496], ["O", 0.341, 0.7015, 0.9645], ["O", 0.2872, 0.2928, 0.9229], ["O", 0.068, 0.8215, 0.7136], ["O", 0.499, 0.5139, 0.6152], ["O", 0.6445, 0.7977, 0.6154], ["O", 0.1826, 0.5995, 0.6651], ["Si", 0.4259, 0.8119, 0.8], ["In", 0.3871, 0.481, 0.7911], ["Si", 0.3406, 0.8476, 0.9538], ["O", 0.8199, 0.3121, 0.9187], ["O", 0.3302, 0.6346, 0.8065], ["Si", 0.7272, 0.8967, 0.9301], ["O", 0.1571, 0.4181, 0.7051], ["O", 0.7823, 0.1906, 0.7643], ["Si", 0.9872, 0.3338, 0.6288], ["O", 0.7559, 0.4478, 0.659], ["O", 0.0037, 0.9973, 0.9666], ["O", 0.3706, 0.8542, 0.7723], ["O", 0.4717, 0.3263, 0.6632], ["O", 0.952, 0.718, 0.6654], ["In", 0.5304, 0.2048, 0.8444], ["O", 0.5489, 0.4052, 0.8434], ["Si", 0.4057, 0.891, 0.7377], ["O", 0.6547, 0.9197, 0.8513], ["O", 0.1961, 0.8374, 0.9683], ["O", 0.6855, 0.3313, 0.9656], ["Si", 0.6384, 0.573, 0.8524]]}, "definitions": "The barrier for holes is the channel's valence edge less the insulator's, and that for electrons is the insulator's conduction edge less the channel's. By our own rule, the glass's valence edge passes over one filled level for every 20 anions, which in oxides usually puts it 0.2 to 0.7 eV under the highest, and with nitrogen can put it further. Its conduction edge passes over up to as many empty levels that are spread over fewer than ten atoms.", "run_times": ["r²SCAN and HSE06 on the channel's crystal (8 atoms): 8 s on 16 vCPUs (Intel Xeon).", "melt, quench and vibrations of the glass with PET-MAD, 6 runs (116 atoms): 4,463 to 4,695 s each on 4 vCPUs (AMD EPYC).", "r²SCAN relaxation of the glass in the DFT code, 6 runs (116 atoms): 132 to 743 s each on 16 vCPUs (AMD EPYC, Intel Xeon).", "levels of the glass in the DFT code, once with HSE06 and twice with dielectric-dependent PBE0, 6 runs (116 atoms): 223 to 407 s each on 16 vCPUs (AMD EPYC).", "melt and quench of the insulator on the channel with PET-MAD, 10 runs (296 atoms): 887 to 1,722 s each on 16 vCPUs (AMD EPYC, Intel Xeon).", "r²SCAN relaxation of the stack in the DFT code, 10 runs (392 atoms): 212 to 530 s each on 16 vCPUs (AMD EPYC, Intel Xeon)."]}